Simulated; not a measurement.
{"formula": "CaLa2TiO6", "space_group": "P2_1/c", "property": "band gap", "method": {"name": "HSE06, without phonons or spin–orbit coupling, but for the values that name the coupling", "program": "dft"}, "notes": ["HSE06's band edges were sought on its k-mesh, at points where the ground state's bands lie at or near their edges, and where its own levels pointed to a narrower gap. So a place that symmetry doesn't fix is usually taken from those bands, and is only rough.", "Coordinates of k are in the reciprocal axes of the conventional cell."], "structure": {"cell": {"a": 5.677, "b": 5.876, "c": 9.906, "beta": 124.73}, "sites": [["Ca", "2a", 0, 0, 0], ["La", "4e", 0.2616, 0.0514, 0.7481], ["Ti", "2d", 0.5, 0, 0.5], ["O", "4e", 0.164, 0.0421, 0.2707], ["O", "4e", 0.2713, 0.6818, 0.0517], ["O", "4e", 0.3837, 0.2202, 0.0619]], "relaxed_in": "r²SCAN", "starting_structure": "a calculated one from the Alexandria database"}, "values": {"band_gap_eV": 4.98, "gap_type": "indirect", "valence_top_at": "near k = (0.06, 0.42, −0.28)", "conduction_bottom_at": "Γ", "least_direct_gap_eV": 5.03, "least_direct_gap_at": "Γ", "band_gap_with_spin_orbit_eV": 4.98}, "ground_state": {"method": "r²SCAN", "program": "dft", "energy_above_hull_meV_per_atom": 6, "band_gap_eV": 3.7, "magnetic_order": "none"}, "notes_on_the_results": {"notes": ["Spin–orbit coupling doesn't change the gap in r²SCAN on this structure, and so is taken not to change HSE06's."], "on_the_method": {"known_error": "In our tests on 35 oxides of early transition metals to which it gave over 4 eV, HSE06's gap was always wider than the measured one, mostly an edge of absorption, by 1.0 eV on average."}}, "run_times": {"this_property": ["HSE06 single point with band energies (20 atoms, 24 k-points, bands at 7 k-points): 31 s on 16 vCPUs (AMD EPYC).", "r²SCAN+SOC single point with band energies (20 atoms, 36 k-points, with a search for the band edges over many further k-points): 19 s on 16 vCPUs (AMD EPYC).", "Together these used 13 vCPU-minutes.", "Of these, the runs added for a study of the band edges with spin–orbit coupling (methods run: r²SCAN+SOC) used 5.1 vCPU-minutes.", "A calculation may also rest on runs that weren't added for it."]}}